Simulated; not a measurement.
{"formula": "Sc2ZnAl3", "space_group": "P6_3/mmc", "property": "Bader charges", "method": {"name": "r²SCAN, with Bader's analysis of the density", "program": "our DFT code", "known_error": "In our tests on over 100 crystals, our DFT code's and VASP's mean charges of an element differed by 0.01 e in the median, and by about 0.3 e at most, in perchlorates, where our DFT code's match a calculation with all the electrons."}, "notes": ["A Bader charge is not an oxidation state: in a salt it's usually smaller, and in an alloy it also counts how the atoms share the space.", "Our own script averages the atoms' charges, and gives any maximum of the density on a bond between two like atoms of a non-metal or metalloid to those atoms.", "Electrons between the atoms, as in an electride, count as an atom's unless the density has a maximum there."], "caution": "The crystal's structure or ground state is in some doubt; see the notes after the results.", "structure": {"cell": {"a": 5.351, "c": 8.513}, "sites": [["Sc", "4f", "1/3", "2/3", 0.0691], ["Zn", "2a", 0, 0, 0], ["Al", "6h", 0.8297, 0.6594, 0.25]], "relaxed_in": "r²SCAN", "starting_structure": "a calculated one from the Alexandria database"}, "values": {"mean_charges_e": {"Sc": 1.36, "Zn": -1.36, "Al": -0.45}, "mean_basin_volumes_Å3": {"Sc": 12.8, "Zn": 22.1, "Al": 19.3}}, "ground_state": {"method": "r²SCAN", "program": "our DFT code", "energy_above_hull_meV_per_atom": 17, "magnetic_order": "ferromagnetic", "kind_of_order_is_decided_in_this_method": false}, "notes_on_the_results": {"notes": ["The remaining notes are on the crystal's structure and ground state.", "Another structure of this formula, one built by analogy with a form of Zr₂ZnAl₃, in space group R-3m, lies 15 meV per atom below the crystal.", "The magnetic order is undecided, since the lowest states are too close to rank with confidence. DFT often gives a metal weak moments that the real one lacks, so this one's may not be real."]}, "run_times": {"this_property": ["Our DFT code, r²SCAN single point with Bader charges (12 atoms, 486 k-points, spin-polarised): 29 s on 16 vCPUs (Intel Xeon)."]}}